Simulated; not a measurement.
{"material": "amorphous Ga₂O₃ on AlGaAs₂", "family": "amorphous insulators on silicon, germanium and other cubic channels", "design": {"channel": "AlGaAs2", "host": "Ga", "guest": null, "share": 0.2, "nitrogen": 0}, "what": "one periodic stack of amorphous Ga₂O₃ and AlGaAs₂(001), with two interfaces", "formula": "Al24Ga86As40O105", "method": "A stack is periodic, with two abrupt interfaces on AlGaAs₂(001), and has no native oxide, interlayer, hydrogen or fixed charge. Both of the channel's faces end in Al and Ga. The insulator has just enough extra anions to take the electrons of the faces' cut bonds. The channel is an unstrained, ordered cell of eight atoms, and not a random alloy. The insulator was melted and quenched between the faces by the learned potential PET-MAD, with every mass set to 25 u, under restraints that keep the channel whole, its back bonds free of anions, the anions apart and the film unpolarised. Then r²SCAN relaxed it for up to about eight steps at one k-point, with the channel's inner planes held, and lined up the two sides by the potentials at their atoms. The insulator's edges are medians over 6 cells of the glass alone, which PET-MAD quenched and r²SCAN relaxed. They are from PBE0 with 1/ε∞ of exact exchange, in one snapshot of PET-MAD's zero-point and 300 K vibrations. The channel's edges are HSE06's at r²SCAN's lattice, with the valence edge raised as spin–orbit coupling raises r²SCAN's. The code is our DFT code, but for the channel's lattice and spin–orbit shift and the glass's ε∞, which are VASP's.", "check_against_measurements": {"summary": "This method failed its check, against internal photoemission from one group on 12 channels and photoemission from seven groups on silicon. Between channels, a change in the insulator's conduction edge over the channel's valence edge was 0.68 eV off (root mean square), where 0.5 was allowed and predicting no change gives 0.70. A change of insulator was 0.69 eV off for electrons, against 0.64, and 0.87 for holes, against 0.92. Without silica, both were about twice as far off as predicting no change. Against internal photoemission, the conduction edges of insulators other than silica lay 0.5 eV too low on silicon, on average, and 0.5 eV too high on germanium. Barriers for holes were 0.7 eV too high on average, and Al₂O₃'s and HfO₂'s on silicon 0.9 to 2.3 eV too high. Nine of the alloy channels weren't compared, SiGe among them. The channel's gap, which the barrier for electrons subtracts, is unchecked, as are the density, the permittivity and the bonds.", "properties": {}}, "caveats": ["The potential feels no long-range field, and it sets where the ions near the interface end up, and so the interface's dipole. Melting eight pairs again in r²SCAN moved their mean barriers by up to 0.7 eV, and the standard errors leave that out.", "A stack has a gap if r²SCAN gives it over 0.3 eV at its one k-point. The others are averaged in, and the mean is unsound if they are the majority.", "By our own rule, a cell is partly crystallised if its cations' strongest Bragg peak is over half a perfect crystal's. Glassy ones have 0.15 to 0.4 of it, and some lie between.", "The hybrid's gaps of these glasses can miss those of real films by about 2 eV either way. Silica's is 9.9 eV against a measured 8.9 (Afanas'ev and Stesmans, 2000)."], "this_stack": {"electron_barrier_ev": -1.219, "hole_barrier_ev": 4.169, "r2scan_gap_at_one_k_point_ev": 0.362}, "mean_of_all_stacks": {"electron_barrier_ev": -0.785, "hole_barrier_ev": 3.735, "percent_with_a_gap": 80.0}, "partly_crystallised": false, "strongest_bragg_peak_of_the_cations": 0.196, "mean_atom_of_the_channel_faces": {"bonds_to_insulator_anions": 1.938, "bonds_to_insulator_cations": 0.25, "bonds_along_the_face": 0.0, "share_with_under_four_bonds": 0.062}, "largest_force_left_ev_angstrom": 0.063, "quench_ps": 15.0, "structure_from_learned_potential": {"lattice_angstrom": [[11.347, 0.0, 0.0], [0.0, 11.347, 0.0], [0.0, 0.0, 32.525]], "sites_fractional": [["Al", 0.0193, 0.0114, 0.4408], ["Ga", 0.2356, 0.2006, 0.4399], ["Al", 0.9892, 0.4965, 0.4414], ["Ga", 0.2809, 0.7735, 0.4393], ["Al", 0.4847, 0.9855, 0.4322], ["Ga", 0.7839, 0.2695, 0.4348], ["Al", 0.5194, 0.5167, 0.4431], ["Ga", 0.7132, 0.7092, 0.4222], ["As", 0.1362, 0.3789, 0.4007], ["As", 0.3757, 0.1228, 0.3893], ["As", 0.1296, 0.8739, 0.3953], ["As", 0.3889, 0.631, 0.3945], ["As", 0.6257, 0.3739, 0.3965], ["As", 0.8887, 0.1256, 0.3922], ["As", 0.6279, 0.8802, 0.3907], ["As", 0.8838, 0.623, 0.3909], ["Al", 0.0096, 0.2579, 0.3514], ["Ga", 0.2464, 0.9967, 0.349], ["Al", 0.0064, 0.7559, 0.3496], ["Ga", 0.2553, 0.5053, 0.3534], ["Al", 0.5032, 0.2546, 0.35], ["Ga", 0.7584, 0.009, 0.3491], ["Al", 0.4999, 0.7511, 0.3479], ["Ga", 0.7486, 0.4945, 0.3498], ["As", 0.1246, 0.125, 0.3053], ["As", 0.3754, 0.375, 0.3053], ["As", 0.1246, 0.625, 0.3053], ["As", 0.3754, 0.875, 0.3053], ["As", 0.6246, 0.125, 0.3053], ["As", 0.8754, 0.375, 0.3053], ["As", 0.6246, 0.625, 0.3053], ["As", 0.8754, 0.875, 0.3053], ["Al", 0.0, 0.0, 0.2617], ["Ga", 0.25, 0.25, 0.2617], ["Al", 0.0, 0.5, 0.2617], ["Ga", 0.25, 0.75, 0.2617], ["Al", 0.5, 0.0, 0.2617], ["Ga", 0.75, 0.25, 0.2617], ["Al", 0.5, 0.5, 0.2617], ["Ga", 0.75, 0.75, 0.2617], ["As", 0.1246, 0.375, 0.218], ["As", 0.3754, 0.125, 0.218], ["As", 0.1246, 0.875, 0.218], ["As", 0.3754, 0.625, 0.218], ["As", 0.6246, 0.375, 0.218], ["As", 0.8754, 0.125, 0.218], ["As", 0.6246, 0.875, 0.218], ["As", 0.8754, 0.625, 0.218], ["Al", 0.0, 0.25, 0.1744], ["Ga", 0.25, 0.0, 0.1744], ["Al", 0.0, 0.75, 0.1744], ["Ga", 0.25, 0.5, 0.1744], ["Al", 0.5, 0.25, 0.1744], ["Ga", 0.75, 0.0, 0.1744], ["Al", 0.5, 0.75, 0.1744], ["Ga", 0.75, 0.5, 0.1744], ["As", 0.1246, 0.125, 0.1308], ["As", 0.3754, 0.375, 0.1308], ["As", 0.1246, 0.625, 0.1308], ["As", 0.3754, 0.875, 0.1308], ["As", 0.6246, 0.125, 0.1308], ["As", 0.8754, 0.375, 0.1308], ["As", 0.6246, 0.625, 0.1308], ["As", 0.8754, 0.875, 0.1308], ["Al", 0.0067, 0.9904, 0.0876], ["Ga", 0.2541, 0.2501, 0.0838], ["Al", 0.0057, 0.499, 0.0849], ["Ga", 0.2539, 0.7424, 0.0877], ["Al", 0.5044, 0.9965, 0.0859], ["Ga", 0.7469, 0.2534, 0.086], ["Al", 0.4998, 0.4971, 0.0838], ["Ga", 0.7497, 0.7495, 0.0845], ["As", 0.1348, 0.3825, 0.0379], ["As", 0.3858, 0.1226, 0.042], ["As", 0.1308, 0.8637, 0.0452], ["As", 0.3766, 0.6289, 0.0408], ["As", 0.6272, 0.3777, 0.0382], ["As", 0.8783, 0.116, 0.0474], ["As", 0.623, 0.869, 0.0388], ["As", 0.8873, 0.6343, 0.0404], ["Al", 0.9821, 0.2596, 0.0068], ["Ga", 0.2795, 0.9675, 0.0036], ["Al", 0.0243, 0.7486, 0.9931], ["Ga", 0.2389, 0.5487, 0.9886], ["Al", 0.523, 0.2278, 0.9943], ["Ga", 0.7377, 0.018, 0.0016], ["Al", 0.4794, 0.7634, 0.9908], ["Ga", 0.797, 0.4825, 0.9984], ["Ga", 0.4722, 0.9998, 0.6116], ["Ga", 0.2207, 0.239, 0.7833], ["Ga", 0.67, 0.4926, 0.657], ["O", 0.2739, 0.9638, 0.6872], ["O", 0.7323, 0.3163, 0.8297], ["Ga", 0.6929, 0.1027, 0.9206], ["Ga", 0.0027, 0.7363, 0.7437], ["O", 0.5253, 0.0659, 0.4764], ["O", 0.0456, 0.0172, 0.6259], ["O", 0.8408, 0.5069, 0.6734], ["O", 0.5203, 0.214, 0.8804], ["O", 0.6484, 0.3199, 0.668], ["O", 0.629, 0.9272, 0.6164], ["Ga", 0.3903, 0.455, 0.5951], ["Ga", 0.5017, 0.6958, 0.8298], ["O", 0.8561, 0.8511, 0.644], ["Ga", 0.8525, 0.6888, 0.662], ["Ga", 0.9507, 0.429, 0.6411], ["Ga", 0.361, 0.4737, 0.8245], ["Ga", 0.4096, 0.5916, 0.6829], ["Ga", 0.7379, 0.8085, 0.7459], ["O", 0.1276, 0.4893, 0.9014], ["O", 0.2289, 0.4569, 0.6042], ["Ga", 0.1275, 0.1252, 0.936], ["O", 0.2561, 0.9346, 0.5286], ["O", 0.8752, 0.397, 0.4549], ["Ga", 0.1962, 0.0461, 0.6461], ["O", 0.3847, 0.3307, 0.6375], ["O", 0.9633, 0.4289, 0.799], ["O", 0.767, 0.5293, 0.7629], ["Ga", 0.2831, 0.8813, 0.8376], ["O", 0.1748, 0.8345, 0.625], ["O", 0.7108, 0.6523, 0.6361], ["Ga", 0.4561, 0.805, 0.7495], ["Ga", 0.0271, 0.7923, 0.847], ["O", 0.2431, 0.0867, 0.7605], ["Ga", 0.0031, 0.8513, 0.6179], ["O", 0.8382, 0.6106, 0.5467], ["O", 0.5617, 0.4593, 0.8943], ["Ga", 0.9006, 0.3063, 0.8301], ["O", 0.8549, 0.7268, 0.7194], ["O", 0.5084, 0.0034, 0.5516], ["O", 0.1512, 0.3386, 0.7449], ["O", 0.6524, 0.0149, 0.8734], ["Ga", 0.044, 0.5563, 0.8221], ["Ga", 0.7248, 0.8815, 0.8464], ["Ga", 0.6297, 0.8837, 0.5625], ["O", 0.1572, 0.0179, 0.9725], ["O", 0.0941, 0.3978, 0.6702], ["Ga", 0.511, 0.0755, 0.8485], ["O", 0.0013, 0.6878, 0.6373], ["O", 0.2076, 0.4213, 0.5218], ["O", 0.8539, 0.3323, 0.9902], ["O", 0.3794, 0.8689, 0.9775], ["O", 0.2089, 0.5466, 0.8269], ["Ga", 0.8474, 0.4749, 0.5088], ["O", 0.1458, 0.222, 0.8329], ["Ga", 0.6554, 0.2571, 0.7838], ["Ga", 0.9009, 0.9555, 0.5287], ["Ga", 0.6253, 0.0237, 0.7551], ["O", 0.8871, 0.2858, 0.6292], ["Ga", 0.3619, 0.0654, 0.7202], ["O", 0.5089, 0.0853, 0.6571], ["O", 0.693, 0.9304, 0.7108], ["O", 0.3223, 0.1898, 0.492], ["Ga", 0.642, 0.0915, 0.5139], ["O", 0.6231, 0.1198, 0.973], ["Ga", 0.376, 0.0208, 0.5066], ["O", 0.1887, 0.7726, 0.8676], ["O", 0.4522, 0.58, 0.6279], ["Ga", 0.5002, 0.2418, 0.6626], ["O", 0.9453, 0.9328, 0.4774], ["Ga", 0.0612, 0.2503, 0.7091], ["O", 0.0137, 0.2283, 0.9549], ["Ga", 0.9267, 0.9305, 0.9186], ["O", 0.6529, 0.4652, 0.5974], ["Ga", 0.8837, 0.069, 0.7632], ["Ga", 0.8352, 0.2245, 0.5315], ["O", 0.018, 0.7057, 0.7985], ["O", 0.9142, 0.1009, 0.5573], ["O", 0.8042, 0.0057, 0.9457], ["O", 0.6798, 0.2068, 0.5558], ["O", 0.5614, 0.1276, 0.7969], ["O", 0.7533, 0.2538, 0.9109], ["Ga", 0.7396, 0.9582, 0.6566], ["O", 0.9631, 0.803, 0.9483], ["O", 0.5497, 0.674, 0.9558], ["O", 0.9645, 0.8321, 0.5602], ["O", 0.3824, 0.7432, 0.7041], ["O", 0.9471, 0.9184, 0.7642], ["Ga", 0.6178, 0.3597, 0.5542], ["O", 0.3526, 0.3335, 0.792], ["O", 0.1388, 0.6564, 0.5605], ["O", 0.6016, 0.723, 0.5606], ["Ga", 0.1322, 0.5977, 0.6161], ["O", 0.2179, 0.6235, 0.6684], ["O", 0.6957, 0.4261, 0.5124], ["Ga", 0.8971, 0.4672, 0.741], ["O", 0.4216, 0.4437, 0.4738], ["Ga", 0.057, 0.0836, 0.8418], ["Ga", 0.4562, 0.6936, 0.5858], ["Ga", 0.6417, 0.3338, 0.8794], ["Ga", 0.2416, 0.6101, 0.8851], ["O", 0.9218, 0.1443, 0.8144], ["O", 0.1293, 0.8255, 0.725], ["O", 0.3343, 0.4787, 0.7167], ["O", 0.3219, 0.3877, 0.8712], ["O", 0.3726, 0.0025, 0.8549], ["O", 0.9854, 0.6405, 0.87], ["O", 0.0374, 0.0408, 0.8961], ["Ga", 0.4209, 0.3582, 0.7419], ["O", 0.902, 0.3127, 0.7153], ["Ga", 0.3559, 0.3417, 0.5086], ["O", 0.1077, 0.2488, 0.594], ["Ga", 0.7121, 0.6137, 0.5806], ["Ga", 0.0858, 0.3781, 0.5591], ["O", 0.4058, 0.8363, 0.6021], ["O", 0.5635, 0.5409, 0.6987], ["Ga", 0.9659, 0.1509, 0.6095], ["O", 0.4534, 0.349, 0.5561], ["Ga", 0.2456, 0.5885, 0.521], ["O", 0.4039, 0.6295, 0.8702], ["Ga", 0.7921, 0.2418, 0.6764], ["O", 0.1806, 0.1905, 0.672], ["O", 0.4745, 0.9658, 0.7431], ["O", 0.4248, 0.2171, 0.7147], ["Ga", 0.4799, 0.5761, 0.9206], ["Ga", 0.1685, 0.4932, 0.7111], ["O", 0.9349, 0.3493, 0.5347], ["O", 0.3807, 0.5864, 0.5532], ["O", 0.3184, 0.5661, 0.9383], ["O", 0.1098, 0.1214, 0.4568], ["O", 0.7654, 0.1742, 0.483], ["O", 0.3085, 0.0463, 0.6052], ["O", 0.7193, 0.9212, 0.7897], ["O", 0.0198, 0.1068, 0.7323], ["Ga", 0.611, 0.5435, 0.7553], ["O", 0.0964, 0.6255, 0.97], ["O", 0.2313, 0.2267, 0.9123], ["Ga", 0.9886, 0.6765, 0.538], ["O", 0.8207, 0.0959, 0.6563], ["O", 0.8714, 0.4938, 0.9394], ["O", 0.9831, 0.5708, 0.4909], ["O", 0.5993, 0.7233, 0.7564], ["O", 0.5781, 0.3719, 0.7559], ["O", 0.128, 0.9467, 0.8174], ["O", 0.3773, 0.9026, 0.4582], ["O", 0.6246, 0.6232, 0.4555], ["O", 0.8872, 0.8791, 0.8641], ["O", 0.2167, 0.6793, 0.478], ["Ga", 0.2129, 0.3135, 0.6347], ["Ga", 0.1553, 0.3391, 0.8787], ["Ga", 0.2348, 0.7946, 0.6806], ["O", 0.0343, 0.5665, 0.7322], ["Ga", 0.8938, 0.3267, 0.9309], ["Ga", 0.1075, 0.9739, 0.7543], ["O", 0.7326, 0.9529, 0.5271], ["O", 0.0116, 0.4911, 0.5942], ["O", 0.3885, 0.794, 0.8021], ["O", 0.978, 0.3196, 0.8796], ["Ga", 0.3897, 0.2849, 0.9084], ["O", 0.4438, 0.3044, 0.9588], ["Ga", 0.0018, 0.5785, 0.9228], ["O", 0.6327, 0.7545, 0.8521], ["O", 0.4861, 0.5556, 0.7979], ["O", 0.7417, 0.1497, 0.7483], ["Ga", 0.2641, 0.8988, 0.5813]]}, "structure_after_r2scan": {"lattice_angstrom": [[11.347, 0.0, 0.0], [0.0, 11.347, 0.0], [0.0, 0.0, 32.525]], "sites_fractional": [["Al", 0.0107, 0.0126, 0.4411], ["Ga", 0.2268, 0.2046, 0.4399], ["Al", 0.9801, 0.5054, 0.4409], ["Ga", 0.2712, 0.7786, 0.439], ["Al", 0.4754, 0.9864, 0.4333], ["Ga", 0.7791, 0.2768, 0.4332], ["Al", 0.5144, 0.5185, 0.4421], ["Ga", 0.7094, 0.7097, 0.4241], ["As", 0.1308, 0.3817, 0.4021], ["As", 0.3704, 0.1256, 0.3903], ["As", 0.1228, 0.8764, 0.3954], ["As", 0.383, 0.635, 0.3957], ["As", 0.6209, 0.3761, 0.3958], ["As", 0.8839, 0.129, 0.393], ["As", 0.6244, 0.8815, 0.393], ["As", 0.8779, 0.6273, 0.3903], ["Al", 0.0081, 0.2575, 0.3513], ["Ga", 0.2451, 0.9964, 0.349], ["Al", 0.0049, 0.7556, 0.3489], ["Ga", 0.2538, 0.5045, 0.3533], ["Al", 0.501, 0.2523, 0.3496], ["Ga", 0.7564, 0.0077, 0.3493], ["Al", 0.4995, 0.7513, 0.3485], ["Ga", 0.7468, 0.495, 0.3491], ["As", 0.1246, 0.125, 0.3053], ["As", 0.3754, 0.375, 0.3053], ["As", 0.1246, 0.625, 0.3053], ["As", 0.3754, 0.875, 0.3053], ["As", 0.6246, 0.125, 0.3053], ["As", 0.8754, 0.375, 0.3053], ["As", 0.6246, 0.625, 0.3053], ["As", 0.8754, 0.875, 0.3053], ["Al", 0.0, 0.0, 0.2617], ["Ga", 0.25, 0.25, 0.2617], ["Al", 0.0, 0.5, 0.2617], ["Ga", 0.25, 0.75, 0.2617], ["Al", 0.5, 0.0, 0.2617], ["Ga", 0.75, 0.25, 0.2617], ["Al", 0.5, 0.5, 0.2617], ["Ga", 0.75, 0.75, 0.2617], ["As", 0.1246, 0.375, 0.218], ["As", 0.3754, 0.125, 0.218], ["As", 0.1246, 0.875, 0.218], ["As", 0.3754, 0.625, 0.218], ["As", 0.6246, 0.375, 0.218], ["As", 0.8754, 0.125, 0.218], ["As", 0.6246, 0.875, 0.218], ["As", 0.8754, 0.625, 0.218], ["Al", 0.0, 0.25, 0.1744], ["Ga", 0.25, 0.0, 0.1744], ["Al", 0.0, 0.75, 0.1744], ["Ga", 0.25, 0.5, 0.1744], ["Al", 0.5, 0.25, 0.1744], ["Ga", 0.75, 0.0, 0.1744], ["Al", 0.5, 0.75, 0.1744], ["Ga", 0.75, 0.5, 0.1744], ["As", 0.1246, 0.125, 0.1308], ["As", 0.3754, 0.375, 0.1308], ["As", 0.1246, 0.625, 0.1308], ["As", 0.3754, 0.875, 0.1308], ["As", 0.6246, 0.125, 0.1308], ["As", 0.8754, 0.375, 0.1308], ["As", 0.6246, 0.625, 0.1308], ["As", 0.8754, 0.875, 0.1308], ["Al", 0.0059, 0.9908, 0.0881], ["Ga", 0.253, 0.2503, 0.0849], ["Al", 0.0041, 0.5005, 0.085], ["Ga", 0.2526, 0.744, 0.0881], ["Al", 0.5017, 0.9975, 0.0858], ["Ga", 0.7458, 0.2539, 0.0869], ["Al", 0.4973, 0.499, 0.0844], ["Ga", 0.7494, 0.7501, 0.0859], ["As", 0.1331, 0.3813, 0.0379], ["As", 0.3781, 0.1217, 0.042], ["As", 0.1276, 0.8635, 0.045], ["As", 0.3733, 0.6291, 0.0406], ["As", 0.6227, 0.3761, 0.039], ["As", 0.8738, 0.1141, 0.0482], ["As", 0.6203, 0.8656, 0.0398], ["As", 0.8817, 0.6339, 0.0407], ["Al", 0.9779, 0.2578, 0.0085], ["Ga", 0.2755, 0.9649, 0.003], ["Al", 0.0173, 0.7483, 0.9942], ["Ga", 0.2304, 0.5445, 0.9906], ["Al", 0.5143, 0.2285, 0.9962], ["Ga", 0.7301, 0.0177, 0.004], ["Al", 0.4772, 0.7629, 0.9913], ["Ga", 0.7867, 0.4805, 0.0006], ["Ga", 0.441, 0.0042, 0.6144], ["Ga", 0.2089, 0.2401, 0.7842], ["Ga", 0.6442, 0.5034, 0.6574], ["O", 0.2488, 0.9712, 0.6882], ["O", 0.7167, 0.3139, 0.8324], ["Ga", 0.681, 0.1001, 0.9233], ["Ga", 0.9822, 0.7535, 0.7485], ["O", 0.5126, 0.0658, 0.4785], ["O", 0.0128, 0.0343, 0.6267], ["O", 0.8185, 0.5127, 0.6736], ["O", 0.5064, 0.2113, 0.8833], ["O", 0.6263, 0.328, 0.6664], ["O", 0.6013, 0.9438, 0.6197], ["Ga", 0.3699, 0.4666, 0.5955], ["Ga", 0.4815, 0.6966, 0.8298], ["O", 0.8294, 0.8595, 0.645], ["Ga", 0.834, 0.6962, 0.6639], ["Ga", 0.9318, 0.4351, 0.643], ["Ga", 0.3446, 0.4767, 0.8283], ["Ga", 0.3802, 0.5999, 0.6833], ["Ga", 0.7138, 0.8026, 0.7481], ["O", 0.1167, 0.4837, 0.906], ["O", 0.2089, 0.4661, 0.6047], ["Ga", 0.1168, 0.1189, 0.9369], ["O", 0.2369, 0.9375, 0.5288], ["O", 0.8661, 0.4072, 0.4556], ["Ga", 0.1669, 0.0493, 0.6467], ["O", 0.3642, 0.3397, 0.6384], ["O", 0.9384, 0.4288, 0.8008], ["O", 0.7479, 0.5453, 0.7626], ["Ga", 0.2632, 0.8825, 0.8394], ["O", 0.1447, 0.8576, 0.6265], ["O", 0.69, 0.6619, 0.6385], ["Ga", 0.4333, 0.8112, 0.7508], ["Ga", 0.0034, 0.7787, 0.8531], ["O", 0.2329, 0.0957, 0.7581], ["Ga", 0.9751, 0.8655, 0.6184], ["O", 0.8201, 0.6234, 0.5469], ["O", 0.5482, 0.4615, 0.8924], ["Ga", 0.884, 0.3025, 0.8327], ["O", 0.839, 0.7358, 0.7208], ["O", 0.4772, 0.0037, 0.5553], ["O", 0.127, 0.3372, 0.7475], ["O", 0.6386, 0.0115, 0.8761], ["Ga", 0.0245, 0.5529, 0.8235], ["Ga", 0.7079, 0.8776, 0.8494], ["Ga", 0.6078, 0.9022, 0.565], ["O", 0.1576, 0.0012, 0.9674], ["O", 0.0763, 0.4068, 0.6724], ["Ga", 0.4947, 0.0717, 0.8527], ["O", 0.9803, 0.701, 0.6382], ["O", 0.1985, 0.4346, 0.5223], ["O", 0.8509, 0.3322, 0.9926], ["O", 0.3832, 0.8732, 0.978], ["O", 0.1874, 0.5419, 0.8301], ["Ga", 0.8418, 0.4882, 0.509], ["O", 0.1334, 0.2241, 0.8339], ["Ga", 0.6363, 0.2538, 0.7876], ["Ga", 0.8825, 0.9736, 0.528], ["Ga", 0.6078, 0.0204, 0.7593], ["O", 0.875, 0.2869, 0.6313], ["Ga", 0.3531, 0.0733, 0.7159], ["O", 0.4607, 0.091, 0.6624], ["O", 0.6656, 0.9243, 0.7139], ["O", 0.3115, 0.1954, 0.4935], ["Ga", 0.6344, 0.1036, 0.5111], ["O", 0.614, 0.1188, 0.9753], ["Ga", 0.3594, 0.024, 0.5073], ["O", 0.1677, 0.7719, 0.8693], ["O", 0.4385, 0.5853, 0.6297], ["Ga", 0.4779, 0.2516, 0.6648], ["O", 0.9311, 0.9377, 0.4781], ["Ga", 0.0383, 0.2511, 0.7101], ["O", 0.0043, 0.2219, 0.9563], ["Ga", 0.9158, 0.93, 0.9208], ["O", 0.6367, 0.4778, 0.5973], ["Ga", 0.8687, 0.0681, 0.7655], ["Ga", 0.8105, 0.254, 0.53], ["O", 0.9957, 0.7049, 0.802], ["O", 0.8945, 0.1225, 0.5542], ["O", 0.7951, 0.0053, 0.9475], ["O", 0.6556, 0.209, 0.5561], ["O", 0.5419, 0.1249, 0.8008], ["O", 0.7406, 0.2518, 0.9132], ["Ga", 0.7126, 0.9627, 0.6607], ["O", 0.9573, 0.8008, 0.9485], ["O", 0.5413, 0.6731, 0.9546], ["O", 0.9423, 0.8477, 0.5607], ["O", 0.3621, 0.7512, 0.7053], ["O", 0.9378, 0.9202, 0.7666], ["Ga", 0.5989, 0.3637, 0.5572], ["O", 0.3332, 0.3428, 0.7928], ["O", 0.1174, 0.6673, 0.561], ["O", 0.5834, 0.739, 0.5648], ["Ga", 0.1104, 0.6099, 0.6168], ["O", 0.2073, 0.6423, 0.664], ["O", 0.708, 0.4023, 0.5186], ["Ga", 0.8772, 0.4725, 0.744], ["O", 0.4246, 0.4442, 0.4755], ["Ga", 0.0469, 0.0847, 0.8426], ["Ga", 0.4384, 0.7054, 0.5895], ["Ga", 0.6273, 0.3317, 0.8826], ["Ga", 0.2239, 0.6085, 0.8882], ["O", 0.9091, 0.1426, 0.8165], ["O", 0.1154, 0.8287, 0.7277], ["O", 0.3085, 0.4874, 0.7185], ["O", 0.3087, 0.3845, 0.8732], ["O", 0.3592, 0.9951, 0.8593], ["O", 0.9685, 0.6279, 0.8732], ["O", 0.0228, 0.0399, 0.8961], ["Ga", 0.4068, 0.3725, 0.7441], ["O", 0.8809, 0.3198, 0.7166], ["Ga", 0.3432, 0.3488, 0.5083], ["O", 0.0986, 0.262, 0.593], ["Ga", 0.6962, 0.6279, 0.5823], ["Ga", 0.0769, 0.3956, 0.5599], ["O", 0.3746, 0.8409, 0.6082], ["O", 0.5358, 0.5398, 0.7009], ["Ga", 0.9621, 0.1711, 0.6027], ["O", 0.4363, 0.3619, 0.5575], ["Ga", 0.23, 0.6022, 0.522], ["O", 0.3845, 0.6238, 0.8694], ["Ga", 0.7714, 0.2526, 0.6767], ["O", 0.155, 0.1969, 0.672], ["O", 0.454, 0.9717, 0.7449], ["O", 0.4062, 0.2328, 0.7166], ["Ga", 0.4674, 0.575, 0.9209], ["Ga", 0.1437, 0.4846, 0.7187], ["O", 0.932, 0.3631, 0.5347], ["O", 0.3615, 0.6019, 0.5559], ["O", 0.3074, 0.5698, 0.9395], ["O", 0.1076, 0.1166, 0.4573], ["O", 0.7557, 0.1823, 0.482], ["O", 0.28, 0.0544, 0.606], ["O", 0.7037, 0.915, 0.7923], ["O", 0.0031, 0.1092, 0.7347], ["Ga", 0.5908, 0.5454, 0.7569], ["O", 0.0875, 0.6231, 0.9716], ["O", 0.2187, 0.2236, 0.9138], ["Ga", 0.9697, 0.6954, 0.5366], ["O", 0.7822, 0.1011, 0.6677], ["O", 0.8561, 0.4903, 0.9409], ["O", 0.9694, 0.5873, 0.4905], ["O", 0.5734, 0.7239, 0.7584], ["O", 0.5652, 0.3726, 0.7592], ["O", 0.124, 0.9575, 0.8162], ["O", 0.3664, 0.9062, 0.4597], ["O", 0.6273, 0.615, 0.4571], ["O", 0.8699, 0.8719, 0.8672], ["O", 0.2034, 0.6863, 0.4778], ["Ga", 0.1949, 0.3234, 0.6368], ["Ga", 0.1426, 0.3372, 0.8808], ["Ga", 0.2148, 0.8043, 0.6809], ["O", 0.0143, 0.5703, 0.7353], ["Ga", 0.8823, 0.3225, 0.9337], ["Ga", 0.1009, 0.9809, 0.7551], ["O", 0.7146, 0.9652, 0.5296], ["O", 0.9933, 0.4999, 0.597], ["O", 0.367, 0.7956, 0.8034], ["O", 0.9641, 0.319, 0.8813], ["Ga", 0.3749, 0.2828, 0.9111], ["O", 0.4383, 0.3081, 0.9599], ["Ga", 0.9895, 0.5708, 0.9269], ["O", 0.6123, 0.7526, 0.8528], ["O", 0.4659, 0.5558, 0.7983], ["O", 0.7246, 0.1451, 0.7544], ["Ga", 0.2398, 0.9064, 0.5816]]}, "definitions": "The barrier for holes is the channel's valence edge less the insulator's, and that for electrons is the insulator's conduction edge less the channel's. By our own rule, the glass's valence edge passes over one filled level for every 20 anions, which in oxides usually puts it 0.2 to 0.7 eV under the highest, and with nitrogen can put it further. Its conduction edge passes over up to as many empty levels that are spread over fewer than ten atoms.", "run_times": ["r²SCAN and HSE06 on the channel's crystal in our DFT code (8 atoms): 41 s on 16 vCPUs (AMD EPYC).", "melt, quench and vibrations of the glass with PET-MAD, 6 runs (125 atoms): 2,142 to 2,286 s each on 4 vCPUs (AMD EPYC).", "r²SCAN relaxation of the glass in our DFT code, 6 runs (125 atoms): 135 to 645 s each on 16 vCPUs (AMD EPYC, Intel Xeon).", "levels of the glass in our DFT code, once with HSE06 and twice with dielectric-dependent PBE0, 6 runs (125 atoms): 434 to 827 s each on 16 vCPUs (AMD EPYC).", "melt and quench of the insulator on the channel with PET-MAD, 10 runs (255 atoms): 615 to 2,002 s each on 16 vCPUs (AMD EPYC, Intel Xeon).", "r²SCAN relaxation of the stack in our DFT code, 10 runs (255 atoms): 209 to 672 s each on 16 vCPUs (AMD EPYC, Intel Xeon)."]}